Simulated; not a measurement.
{"formula": "Ca2Pd4Ga3", "space_group": "Cmce", "property": "electric field gradients and quadrupole couplings", "method": {"name": "r²SCAN", "program": "our DFT code", "known_error": "In our tests on 74 crystals, 83 quadrupole couplings of various elements lay typically 10% from the measured ones, and within 25% four times in five, though small ones can be far off."}, "notes": ["The gradients are for atoms at rest. Vzz is the tensor's principal value of largest size. A coupling is the size of eQVzz/h, for the isotope's tabulated quadrupole moment Q (Stone, IAEA, INDC(NDS)-0833, 2021). A site's number counts its element's sites in the structure's order."], "caution": "Some of these results are doubtful; see the notes after them.", "structure": {"cell": {"a": 5.633, "b": 15.153, "c": 7.559}, "sites": [["Ca", "8f", 0, 0.1073, 0.4141], ["Pd", "8e", 0.25, 0.4363, 0.25], ["Pd", "8f", 0, 0.1816, 0.0178], ["Ga", "4a", 0, 0, 0], ["Ga", "8e", 0.25, 0.2688, 0.25]], "relaxed_in": "r²SCAN", "starting_structure": "a calculated one from the Open Quantum Materials Database"}, "values": {"sites": {"Ca": {"Vzz_1e21_V_per_m2": 0.82, "asymmetry": 0.51, "isotope": "43Ca", "quadrupole_coupling_size_MHz": 0.809, "highest_NQR_line_MHz": 0.169}, "Pd1": {"Vzz_1e21_V_per_m2": -7.52, "asymmetry": 0.94, "isotope": "105Pd", "quadrupole_coupling_size_MHz": 120, "highest_NQR_line_MHz": 32.0}, "Pd2": {"Vzz_1e21_V_per_m2": -4.71, "asymmetry": 0.19, "isotope": "105Pd", "quadrupole_coupling_size_MHz": 75.1, "highest_NQR_line_MHz": 22.4}, "Ga1": {"Vzz_1e21_V_per_m2": -6.33, "asymmetry": 0.86, "Vzz_axis": "at 34° to its shortest bond (to Pd)", "isotope": "69Ga", "quadrupole_coupling_size_MHz": 26.2, "highest_NQR_line_MHz": 14.6}, "Ga2": {"Vzz_1e21_V_per_m2": 4.61, "asymmetry": 0.38, "Vzz_axis": "towards a neighbouring Ga", "isotope": "69Ga", "quadrupole_coupling_size_MHz": 19.1, "highest_NQR_line_MHz": 9.75}}}, "ground_state": {"method": "r²SCAN", "program": "our DFT code", "energy_above_hull_meV_per_atom": 5, "magnetic_order": "none"}, "notes_on_the_results": {"notes": ["By Löwdin's projections, Ga1's p orbital along the axis of Vzz holds 0.86 electrons, and the two across it 0.80 each on average; Ga2's p orbital along the axis of Vzz holds 0.68 electrons, and the two across it 0.80 each on average. These counts move charge from anions to cations, so they compare only between sites with like neighbours, and to about 0.03 electron. In our tests an imbalance of under 0.2 electron followed the gradient poorly.", "The gradient at Pd1 and Pd2 is what is left of large parts that cancel. In our repeats of gradients over 0.3 × 10²¹ V/m² that passed our other checks, our DFT code's and VASP's sizes differed by over a quarter at 3 of 36 sites of Pd and 12 of 55 of Pt.", "At Ca, Pd1 and Pd2, a coarser mesh of k-points may change the gradient by up to a quarter, or by 0.04 × 10²¹ V/m² where it is small.", "Where the asymmetry is near 1, Vzz's sign and axis say little."]}, "run_times": {"this_property": ["Our DFT code, r²SCAN single point with electric field gradients, 2 runs (18 atoms): 19 s (672 k-points) and 35 s (320 k-points) on 16 vCPUs.", "Our DFT code, r²SCAN single point (18 atoms, 320 k-points): 35 s on 16 vCPUs (Intel Xeon).", "Together these used 24 vCPU-minutes."]}}